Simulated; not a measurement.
{"formula": "FrYbMnSe3", "space_group": "Cmcm", "property": "orbital make-up of the electronic states", "method": {"name": "r²SCAN+rVV10, with Löwdin's projections of the states", "program": "our DFT code", "known_error": "In our tests on 61 crystals, our DFT code and VASP agreed within 0.05 eV on a centre and 1 point on a share nine times in ten, but another choice of orbitals often changes a share by 10 to 60% of itself, and typically moves a centre by 0.1 eV, or by 0.3 for an early metal's d and 0.7 for a metal's p."}, "notes": ["Our DFT code projects the states on free atoms' orbitals, made orthogonal by Löwdin's method, and our own script averages over energy, so counts and shares are approximate.", "A shell's centre is the mean energy of the middle 80% of its filled states, over all its element's atoms, and its marks are the means around their 10% and 90% points. Its count includes its share of the bonds, so a formally empty shell has one too.", "Energies are from the Fermi level, and states are counted down to −12 eV, or −17 for Yb 5d and Se 4p. A shell may have gaps between its marks, so its centre is a mean and needn't be a level. Weight in a distant band can pull a mark far out, and the centre too.", "Densities of states are of both spins, and are converged to about 5%, except beside narrow peaks and in dips. Those at the Fermi level are averaged over about 0.1 eV, so beside a steep edge they take in its tail.", "The empty d shell of Fr isn't projected on, though those of Ca, Sr and Ba are. So the other atoms' figures take in part of that weight, and can read up to about a fifth higher than they would beside one of those three.", "The rest of the states lies in shells that aren't named, such as most elements' outer s, or in no orbital, as between the atoms. Most metals' empty p shells aren't projected on, so their neighbours' counts and shares take in part of that weight.", "The d shell of Yb is wide enough to take in part of the neighbours' states, so its weight in the filled states and at the Fermi level can be too high.", "These states are calculated without spin–orbit coupling, which would split Se 4p and Yb 4f.", "The remaining notes are on the crystal's structure and ground state.", "One compound that might be among its lowest competing phases, FrYb₃Se₅ (structure by analogy, space group Pnma, with 36 atoms in its primitive cell), went uncalculated, so the energy above the hull may be too low.", "Nearly all the compounds of Fr from which the hull is built are copies of like elements' compounds, so a missing competing phase is likelier than usual.", "r²SCAN binds trivalent Yb too weakly, by about 0.6 eV for each Yb atom beyond its usual error, and divalent YbCl₂ by 0.4, in our tests against measurement. It also puts Yb's filled 4f levels too high, which narrows the gap of a compound of divalent Yb or closes it.", "r²SCAN+rVV10 can give a metal moments that are too large, or that the real one lacks, and can choose the wrong order."], "caution": "The crystal's structure or ground state is in some doubt; see the notes after the results.", "values": {"filled_shells": {"Yb 5d": {"electrons_per_atom": 2.0, "centre_eV": null, "lower_mark_eV": null, "upper_mark_eV": -1.3}, "Yb 4f": {"electrons_per_atom": 13.4, "centre_eV": -1.26, "lower_mark_eV": -1.9, "upper_mark_eV": -0.7}, "Mn 3d": {"electrons_per_atom": 5.3, "centre_eV": -2.9, "lower_mark_eV": -4.0, "upper_mark_eV": -0.9}, "Se 4p": {"electrons_per_atom": 4.8, "centre_eV": -2.22, "lower_mark_eV": -3.9, "upper_mark_eV": -0.8}}, "states_at_the_fermi_level_per_eV_per_atom": 0.56, "mean_states_per_eV_per_atom_in_ranges_from_the_fermi_level": {"−1.5 to 0 eV": 1.85, "−0.3 to 0 eV": 0.51, "0 to 0.3 eV": 0.51, "0 to 1.5 eV": 0.11}, "shares_at_the_fermi_level_percent": {"Yb 4f": 66, "Se 4p": 27, "Mn 3d": 6, "Yb 5d": 1, "the rest": 1}, "states_at_the_fermi_level_per_eV_per_atom_of_its_element": {"Yb 5d": 0.033, "Yb 4f": 2.21, "Mn 3d": 0.19, "Se 4p": 0.3}}, "structure": {"cell": {"a": 4.176, "b": 16.001, "c": 11.019}, "sites": [["Fr", "4c", 0, 0.262, 0.25], ["Yb", "4a", 0, 0, 0], ["Mn", "4c", 0, 0.5435, 0.25], ["Se", "4c", 0, 0.9522, 0.25], ["Se", "8f", 0, 0.3835, 0.5539]], "relaxed_in": "r²SCAN+rVV10", "starting_structure": "a guess, made by putting other elements into another crystal's structure, with its cell estimated from like compounds, by learned potentials and a fit to DFT's volumes"}, "ground_state": {"method": "r²SCAN+rVV10", "program": "our DFT code", "energy_above_hull_meV_per_atom": 0, "magnetic_order": "ferrimagnetic", "kind_of_order_is_decided_in_this_method": false}, "notes_on_the_results": {"notes": ["Part of Yb 5d lies far down, among the s bands, which pull its lower mark down to −12.4 eV, and can pull its centre too, which comes out at −4.61 eV, so neither is given as a value.", "Within 1.5 eV of the Fermi level the density of states, per eV and atom and averaged over about 0.1 eV, is highest (5.71) at −1.40 eV. It stays above half of that from −1.53 to −1.23 eV, which reaches beyond those 1.5 eV. Unaveraged, it is under 0.002, as in a gap or a very light band, from about +0.47 to +1.42 eV.", "The remaining notes are on the crystal's structure and ground state.", "The magnetic order is undecided, since the lowest states are too close to rank with confidence.", "With an open 4f shell on Yb, the crystal may really have a gap: in our tests r²SCAN left none in NaYbS₂, to which HSE06 gave 2.2 eV.", "Spin–orbit coupling takes the ground state's density of states at the Fermi level from 0.56 to 0.91 per eV per atom. So large a change may come from a sharp peak, and is then unreliable."]}, "run_times": {"this_property": ["Our DFT code, r²SCAN+rVV10 single point with density of states (12 atoms, 324 k-points, 1,536-point k-mesh for the density of states, spin-polarised): 10 min on 16 vCPUs (Intel Xeon)."]}}